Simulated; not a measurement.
{"formula": "LiAgCo2F8", "space_group": "Cmmm", "property": "magnetic ground state among collinear orders", "method": {"name": "r²SCAN+U (U = 2.3 eV on Co)", "program": "dft", "known_error": "On oxides and halides with a U in our tests, it told rightly whether a magnet has a net moment or is an antiferromagnet in 158 of 184, missed measured ordered moments by 0.3 μB on average, and gave an order to 10 of 11 that really have none. Its competing phases and elements may have used any of our builds. Put on one zero, their energies agreed within 0.13 meV per atom in nine of ten, but about one magnetic run in fifty ended in another state."}, "notes": ["The moments are spins alone, and a site's is that within a sphere whose radius is about 0.4 of its atom's shortest bond.", "A label such as F1 counts that element's sites, in the structure's order.", "In our tests on five chlorides and bromides, the gap in r²SCAN with a U was up to 1.5 eV too narrow. We have tested no fluoride, whose gap may be several eV too narrow."], "caution": "Some of these results are doubtful; see the notes after them.", "values": {"magnetic_order": "antiferromagnetic", "kind_of_order_is_decided_in_this_method": true, "net_moment_μB_per_formula_unit": 0.0, "site_moments_μB": {"Ag": [0.29, -0.29], "Co": [3.01, -3.01], "F1": [0.14, -0.14], "F2": [0.11, -0.11], "F3": [0.16, -0.16]}, "list_of_orders": [{"order": "the ground state's order (spins opposed in none of the Co–Co pairs at 3.03 Å, none at 3.22 Å and all at 4.84 Å)", "energy_meV_per_magnetic_atom": -2.9}, {"order": "parallel spins", "energy_meV_per_magnetic_atom": 0}, {"order": "spins opposed in none of the Co–Co pairs at 3.03 Å, none at 3.22 Å and half at 4.84 Å", "energy_meV_per_magnetic_atom": 2.4}, {"order": "spins opposed in all of the Co–Co pairs at 3.03 Å, none at 3.22 Å and all at 4.84 Å", "energy_meV_per_magnetic_atom": 5.6}]}, "structure": {"cell": {"a": 6.576, "b": 7.091, "c": 6.249}, "sites": [["Li", "2a", 0, 0, 0], ["Ag", "2d", 0, 0, 0.5], ["Co", "4l", 0, 0.5, 0.2422], ["F", "4i", 0, 0.3161, 0], ["F", "4j", 0, 0.3303, 0.5], ["F", "8o", 0.2184, 0, 0.225]], "relaxed_in": "r²SCAN+U (U = 2.3 eV on Co)", "starting_structure": "a calculated one from the Alexandria database"}, "ground_state": {"method": "r²SCAN+U", "program": "dft", "energy_above_hull_meV_per_atom": 33}, "notes_on_the_results": {"notes": ["By their coarse meshes of k-points, the list's energies can be several meV off.", "Spins are parallel out to 3.22 Å, and opposed in all of the Co–Co pairs at 4.84 Å and in all at 5.70 Å. The spins form alternating (010) layers, 3.5 Å apart.", "This is the lowest state found from 14 collinear starts. The list's distances and energies, per Co, are from rougher runs with fewer k-points, on the structure relaxed from parallel spins. With the full k-points, and relaxed only where that promised a gain, this state lies 2.9 meV per Co below parallel spins. Relaxing this order promised next to no gain, so its structure is the one to which the parallel start relaxed. The list leaves out further states, from +7.5 up.", "The electrons with a U may settle in several states, and this is the lowest that a search found in this cell."]}}